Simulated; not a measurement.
{"formula": "C6H10Cl2N4", "space_group": "P2_1/c", "property": "relaxed structure and formation energy", "method": {"name": "r²SCAN+rVV10", "program": "dft", "known_error": "On molecular and organic crystals with hydrogen in our tests, none with a Hubbard U, it put 14 formation energies 0.1 eV per atom below their measured enthalpies, and made volumes 5% too small, on average. Its competing phases and elements may have used any of our builds. Put on one zero, their energies agreed within 0.13 meV per atom in nine of ten, but about one magnetic run in fifty ended in another state."}, "notes": ["The hull is built from a list of measured and predicted phases of these elements, in the same method. Most of those were relaxed by a learned potential and then loosely by DFT, which in a few left the potential's cell as it was.", "The formation energy leaves out zero-point energy, which matters with so much hydrogen, and in our tests those of compounds rich in N–H bonds lay 0.06 to 0.19 eV per atom below their measured enthalpies.", "The cohesive energy is relative to free atoms, and not to free molecules.", "An organic compound can lie far above the hull and still keep, since its bonds change only over high barriers.", "The groups are judged by their atoms' distances, and leave out bonds to metals.", "A label such as C1 counts that element's sites, in the structure's order.", "The formation energy is relative to graphite, H₂ molecules, N₂ molecules and Cl₂ molecules.", "Our list of phases has no other structure of this formula, so none was compared."], "caution": "Some of these results are doubtful; see the notes after them.", "structure": {"cell": {"a": 5.298, "b": 7.274, "c": 11.641, "beta": 108.35}, "sites": [["C", "4e", 0.0135, 0.1461, 0.4201], ["C", "4e", 0.1654, 0.6543, 0.0038], ["C", "4e", 0.1697, 0.5089, 0.927], ["H", "4e", 0.0952, 0.6004, 0.6607], ["H", "4e", 0.1391, 0.2258, 0.7941], ["H", "4e", 0.3032, 0.5154, 0.8731], ["H", "4e", 0.331, 0.5939, 0.569], ["H", "4e", 0.4322, 0.6936, 0.4534], ["N", "4e", 0.0243, 0.2133, 0.8497], ["N", "4e", 0.3193, 0.7014, 0.5106], ["Cl", "4e", 0.3732, 0.1439, 0.1816]], "relaxed_in": "r²SCAN+rVV10", "before_relaxation": {"source": "a measured one from the Crystallography Open Database", "space_group": "P2_1/c", "cell": {"a": 5.314, "b": 7.372, "c": 11.755, "beta": 107.05}, "sites": [["C", "4e", 0.0135, 0.1423, 0.4191], ["C", "4e", 0.1654, 0.6522, 0.0038], ["C", "4e", 0.1697, 0.5103, 0.926], ["H", "4e", 0.064, 0.628, 0.656], ["H", "4e", 0.1209, 0.227, 0.8019], ["H", "4e", 0.2831, 0.52, 0.8791], ["H", "4e", 0.32, 0.623, 0.551], ["H", "4e", 0.4134, 0.694, 0.4594], ["N", "4e", 0.0229, 0.2205, 0.8478], ["N", "4e", 0.3179, 0.7057, 0.5104], ["Cl", "4e", 0.3663, 0.1381, 0.1773]]}}, "values": {"formation_energy_eV_per_atom": -0.284, "energy_above_hull_meV_per_atom": 154, "cohesive_energy_eV_per_atom": 4.44, "band_gap_eV": 1.12, "gap_is_direct": true, "least_direct_gap_eV": 1.12, "density_g_per_cm3": 1.63, "volume_Å3_per_atom": 9.68, "magnetic_order": "none", "covalent_groups_of_non_metals_per_formula_unit": {"C6H10N4": 1}, "dimensions_of_bonding": 0, "is_polar": false, "nearest_neighbours_Å": {"H–N": 1.02, "C–H": 1.08, "C–N": 1.32, "H–Cl": 2.14}, "neighbours": {"C1 and C2": "1 N at 1.32 Å and 2 C at 1.39 to 1.49 Å", "C3": "1 H at 1.08 Å and 2 C at 1.39 Å (C–C–C 122°)", "H1 and H2": "1 N at 1.02 Å, facing 1 Cl at 2.27 Å (N–H···Cl 160 to 178°)", "H3": "1 C at 1.08 Å", "H4 and H5": "1 N at 1.03 Å, facing 1 Cl at 2.14 to 2.16 Å (N–H···Cl 171 to 175°)", "N1 and N2": "2 H at 1.02 to 1.03 Å (118° apart) and 1 C at 1.32 Å", "Cl": "2 H at 2.14 and 2.16 Å (71° apart)"}, "lowest_mixture_of_other_formulas": [{"formula": "NH4Cl", "space_group": "P-43m", "share_of_atoms": 0.545, "formation_energy_eV_per_atom": -0.706, "structure_is_from": "the Materials Project"}, {"formula": "C3H6N6", "space_group": "P2_1/c", "share_of_atoms": 0.227, "formation_energy_eV_per_atom": -0.23}, {"formula": "C", "share_of_atoms": 0.227}], "energy_above_that_mixture_meV_per_atom": 154}, "measured": ["Measured at 150 K: a = 5.314 Å, b = 7.372 Å, c = 11.755 Å and β = 107.05° (Sosoe et al., The Journal of Organic Chemistry, 2023; COD 4039024). The relaxed volume is 3.3% smaller. In the measured cell, the relaxed fractional coordinates put every atom but H within 0.07 Å of its measured place, and every H within 0.30 Å. A measured place of H is often rough, above all where it was found with X-rays, which hardly see H and put it too near the atom that it is bonded to.", "Measured: volume 10.01 Å³/atom (150 K, diffraction).", "Measured: volume 11.16 Å³/atom (100 K, diffraction)."], "notes_on_the_results": {"notes": ["DFT reaches this structure both by itself and after a learned potential has taken the relaxation's first steps. No distortion of lower symmetry was looked for, except any that an order of spins or orbitals brings, so the crystal may be unstable against one.", "The strongest bonds, judged by their lengths, form separate C₆H₁₀N₄ groups and single Cl atoms, and the shortest contact between those is H–Cl at 2.14 Å. Between atoms other than H it is N–Cl at 3.16 Å.", "The relaxed crystal is itself among the listed phases, and the Materials Project or the COD lists a sample in its space group.", "No moments survive from a start with parallel spins.", "The band gap is direct, at the zone-boundary point k = (0.5, 0, 0). Here k is in the reciprocal axes of the conventional cell.", "In our tests on crystals of molecules, so narrow a gap in r²SCAN+rVV10 was typically 25 to 40% narrower than HSE06's, which may itself be too narrow."]}, "run_times": {"relaxation_and_ground_state": ["The learned potential PET-MAD, first guess at the structure, which DFT may not use (44 atoms): 25 s on 4 vCPUs (AMD EPYC).", "r²SCAN+rVV10 single point, 2 runs (44 atoms, 24 k-points, spin-polarised): 11 s each on 16 vCPUs (AMD EPYC).", "r²SCAN+rVV10 relaxation, 4 runs (44 atoms): from 12 s (105 k-points, 2 steps) to 19 s (24 k-points, 11 steps) on 16 vCPUs (AMD EPYC), summing to 63 s.", "r²SCAN+rVV10 single point with band energies, 3 runs (44 atoms, 24 k-points): from 9 s (bands at 28 k-points) to 17 s (bands at 81 k-points) on 16 vCPUs (AMD EPYC), summing to 37 s.", "Together these used 34 vCPU-minutes."]}}